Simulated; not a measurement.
{"formula": "CoW2Cl10", "space_group": "Cc", "property": "magnetic ordering temperature, exchange couplings and magnons", "method": {"name": "r²SCAN+U+rVV10 (U = 2.3 eV on Co and 3 eV on W) fit to collinear orders' energies, with a classical Monte Carlo", "program": "The DFT code and UppASD 6.0.2", "known_error": "On oxides and fluorides with a U it was mostly too low, and came within a quarter of the measured ordering temperature for 7 of 9 in our first test but only 1 of 11 in a second, where it gave 0.1 to 2 times the measured one, and it was far too high for a ferromagnetic iodide."}, "notes": ["These values belong to the calculated collinear order, which may well not be the real one, and another order would have others.", "The couplings are from the energies of collinear orders, with the relaxed crystal held. 23 runs were made, in cells of up to 52 atoms. The k-meshes have 16 to 45 points.", "The Curie–Weiss temperature is much rougher than an ordering temperature, and can have the wrong sign where couplings compete.", "A coupling's neighbours are the number of such pairs that an atom of its first site has, on average.", "With a U the couplings and magnons may still be too strong. Classical spins order too low, which can hide that in the temperature.", "An element's sites are numbered as they come in the structure.", "The values leave out spin–orbit coupling.", "The remaining notes are on the crystal's structure and ground state.", "The magnetic orders were compared without spin–orbit coupling, which is strong on W, and can change which is lowest.", "r²SCAN+U+rVV10 can choose the wrong magnetic order, or give one to a crystal that really has none.", "With a U, an order of the d orbitals can distort a crystal far more than it really does."], "caution": "Some of these results are doubtful; see the notes after them.", "values": {"curie_temperature_K": 15, "mean_field_temperature_K": 74, "curie_weiss_temperature_K": -47, "model_keeps_the_order": true, "magnon_bandwidth_meV": 34, "mean_spins_with_what_they_induce_μB": {"Co": 3.0, "W1": 1.0, "W2": 3.0}, "chief_couplings": [{"pair": "Co–W2", "distance_Å": 3.45, "neighbours": 1, "spins": "opposed", "J_meV": -9.0}, {"pair": "Co–W2", "distance_Å": 3.49, "neighbours": 1, "spins": "opposed", "J_meV": -2.4}, {"pair": "Co–W1", "distance_Å": 3.65, "neighbours": 1, "spins": "opposed", "J_meV": -11.2}, {"pair": "Co–W1", "distance_Å": 6.11, "neighbours": 1, "spins": "opposed", "J_meV": 0.6}, {"pair": "W1–W2", "distance_Å": 3.68, "neighbours": 1, "spins": "parallel", "J_meV": 6.4}]}, "structure": {"cell": {"a": 6.169, "b": 17.815, "c": 11.764, "beta": 101.45}, "sites": [["Co", "4a", 0, 0.0404, 0], ["W", "4a", 0.0034, 0.2452, 0.0012], ["W", "4a", 0.0045, 0.4516, 0.0019], ["Cl", "4a", 0.1123, 0.1524, 0.8833], ["Cl", "4a", 0.1165, 0.3452, 0.8838], ["Cl", "4a", 0.1359, 0.0466, 0.3784], ["Cl", "4a", 0.1365, 0.4533, 0.3837], ["Cl", "4a", 0.1605, 0.2486, 0.388], ["Cl", "4a", 0.3468, 0.2506, 0.1142], ["Cl", "4a", 0.3669, 0.045, 0.1197], ["Cl", "4a", 0.3739, 0.4533, 0.1253], ["Cl", "4a", 0.3921, 0.1549, 0.6192], ["Cl", "4a", 0.3931, 0.3473, 0.619]], "relaxed_in": "r²SCAN+U+rVV10 (U = 2.3 eV on Co and 3 eV on W)", "starting_structure": "a calculated one from the Materials Project"}, "ground_state": {"method": "r²SCAN+U+rVV10", "program": "dft", "energy_above_hull_meV_per_atom": 18, "magnetic_order": "ferrimagnetic", "kind_of_order_is_decided_in_this_method": false}, "notes_on_the_results": {"notes": ["They are fitted to E = −Σ J e·e over pairs of unit vectors, so a positive J favours parallel spins. There are 16 couplings, out to 6.2 Å, which take in those of longer bonds. Of the couplings, 11 are too small to tell from none, and taken as none. The fit misses the energies by 0.45 meV per spin, where those energies span 20 meV per spin. With only 7 of the couplings it misses by 0.49, so the others may be standing in for something else, and the results are rough.", "All of one atom's couplings add up to: Co +21.9, W1 +16.9, W2 +17.8 meV. In such a sum each counts as positive where it favours this order. In the model, parallel spins lie 15 meV per spin above this order, with the structure held.", "In the model this order is stable against every small turn, so no spiral, canting or other order lies lower.", "In one direction its order has next to no stiffness, since its layers or chains are hardly coupled or since couplings cancel, and a lone layer or chain of such spins never quite orders. So the Monte Carlo's figure is only an estimate: the temperature at which the order spreads across the finite sample that was simulated, or across one of its layers. Whether and where the real crystal orders would depend on its anisotropy and on quantum fluctuations, which are left out. In a ferrimagnet the Curie–Weiss temperature describes only the susceptibility far above the transition, and says little about the transition itself.", "The magnons are from linear spin-wave theory without anisotropy, and some spins twist almost freely, at least in one direction, so no stiffness is given for the long waves.", "With the same couplings, quantum spins that all had one S would have mean-field and Curie–Weiss temperatures (S + 1)/S times as large as these classical ones. But the model's moments differ in size, and if the real spins do too, no such factor holds.", "The remaining notes are on the crystal's structure and ground state.", "The crystal's relaxation moved far from the starting structure.", "The crystal's structure is within 0.1 Å of space group C2/c.", "The crystal's relaxation began in space group C2/c with 26 atoms in the primitive cell, and didn't keep that symmetry.", "The magnetic order is undecided, since the lowest states are too close to rank with confidence.", "The gap in r²SCAN+U+rVV10 may be too narrow, but a U on Mo or W can also open a gap in a crystal that is really a metal."]}, "run_times": {"this_property": ["r²SCAN+U+rVV10 single point, 23 runs (spin-polarised): from 41 s (26 atoms, 45 k-points) to 2.4 min (52 atoms, 18 k-points) on 16 vCPUs (AMD EPYC), summing to 33 min.", "UppASD, classical Heisenberg Monte Carlo temperature scan with the model's ground state and spin waves (6 spins and 10 couplings per cell, supercells of some thousands of spins): 78 s on 16 vCPUs (AMD EPYC).", "Together these used 9.2 vCPU-hours."]}}